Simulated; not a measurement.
{"material": "amorphous SiO₂/largely crystalline HfO₂ with an oxide layer of 50% Rb and 50% Zr", "family": "dipole layers between amorphous silica and largely crystalline hafnia", "design": {"dopant": "Rb", "codopant": "Zr", "share": 50}, "added_cations_1e14_per_cm2": {"Rb": 3.63, "Zr": 3.63}, "method": "Learned potentials made this structure. NEP89 quenched the two films, and PET-MAD relaxed them, and then, with every mass set to 25 u, melted the middle of the stack at 5000 K, held it at 3200 K for 4.5 ps, cooled it to 1400 K in 9 ps and then to 100 K, and relaxed it. r²SCAN at 500 eV (PAW, Γ point, dipole correction) then relaxed it for up to 12 steps, towards 0.12 eV/Å. Atoms tagged 0 stayed where the potentials put them, and those tagged 2 moved as one body. The undoped stacks' and crystalline oxides' values were calculated beforehand in the DFT code, with the same PAW files. A threshold shift is the vacuum step of a blank, which is the same stack with a layer of HfO₂, less this stack's.", "check_against_measurements": "This method missed its check: for six elements, differences between mean shifts were 0.32 V off, where 0.25 was allowed and predicting no change gives 0.44. That supports a large change's direction, and not its size. The other quantities are unchecked. No measured shift was compared for Rb. No measured shift was compared for Zr.", "limits": "There is no silicon channel, gate metal or fixed charge, and the layer was put at the interface by hand. The potentials have no explicit long-range electrostatics. PET-MAD's energies favour large dipoles more than r²SCAN's do, so it probably exaggerates differences between layers. The slab's free faces can set its gap. The melt's height is fixed by an assumed volume for each oxide, which the added thickness mostly repeats.", "note": "This is one small glass. Its step scatters from glass to glass by 0.6 to 1.2 V, depending on the layer, so only the mean of many is a prediction. A state's shares are as the DFT code divides it among the atoms, and another division would give other shares.", "zero_of_the_shifts": "The blank only adds HfO₂ to HfO₂, which should shift nothing, yet its vacuum step lies 0.26 ± 0.05 V from that of the stack with no layer, for an unknown cause. So the zero of these shifts is unsure by about that much, and those from the blank were mostly more negative than the measured ones.", "threshold_shift_of_all_cells_V": {"mean": -1.13, "standard_error": 0.084, "cells": 127, "mean_from_the_stack_with_no_layer": -0.869}, "r2SCAN": {"vacuum_step_hafnia_less_silica_eV": 0.729, "slab_gap_eV": 3.505, "highest_filled_state_shares": {"O": 0.95, "Si": 0.01, "Hf": 0.03, "Zr": 0.02, "Rb": 0.0}, "lowest_empty_state_shares": {"O": 0.69, "Si": 0.28, "Hf": 0.0, "Zr": 0.01, "Rb": 0.02}, "threshold_shift_V": -2.374, "largest_force_left_eV_per_angstrom": 0.699, "dopants": {"Rb": {"effective_coordination_number": 5.4, "oxygen_bond_angstrom": 2.96, "share_of_its_oxygens_on_Si": 0.76, "share_of_its_oxygens_on_Hf": 0.19}, "Zr": {"effective_coordination_number": 4.89, "oxygen_bond_angstrom": 2.049, "share_of_its_oxygens_on_Si": 0.31, "share_of_its_oxygens_on_Hf": 0.5}}, "Si_O_Si_bridges": 44, "oxygens_on_one_Si": 8, "O_O_bonds": 0}, "structure_from_the_learned_potentials": {"cell_angstrom": [10.5, 10.5, 30.0], "elements": "O O O O O O Si Si Si O O O Si O Si Si Si Si O O O O O Si O O O Si O O Si O O O Si O O O Si O O Si O O O O O Si Si O Si O O O O O Si O O Si O Si O Si Si Si O O Si O O O O Hf Hf O Hf Hf O O Hf O O O Hf O O O O O O O Hf O Hf O O O O O Hf Hf O O O Hf Hf Hf O Hf O Hf O O O Hf O Hf O O O O O Hf O O O O O Hf O O Hf O Hf O O O Hf O O Hf Hf O Zr Rb O O O Rb O O Zr O O Zr O O Rb Rb Zr O", "tags": "110011000000110100011000011101011011011011000001000010111000010101010111122221121222212121222121212221222112111121121212212111122212111111112212111111111111111111", "positions_angstrom": [[8.956, 7.58, 12.655], [3.664, 5.353, 10.866], [2.245, 6.961, 6.213], [9.739, 0.756, 5.427], [9.316, 1.684, 14.224], [5.693, 10.163, 10.84], [4.377, 3.445, 6.995], [8.325, 4.834, 6.775], [2.793, 5.748, 7.142], [3.972, 4.904, 6.362], [1.731, 2.239, 9.065], [9.006, 8.667, 5.754], [2.765, 1.648, 10.154], [1.973, 0.958, 11.352], [6.05, 4.673, 9.003], [5.65, 8.596, 11.504], [5.438, 9.182, 6.831], [8.047, 7.608, 6.552], [8.058, 1.578, 7.198], [9.916, 1.101, 11.662], [4.336, 7.918, 10.688], [2.16, 9.079, 7.964], [0.265, 2.458, 7.003], [9.608, 6.411, 8.786], [4.755, 3.789, 8.555], [6.911, 3.86, 10.092], [1.616, 6.573, 17.017], [0.652, 0.052, 11.429], [3.973, 8.956, 6.156], [7.435, 5.531, 12.106], [6.451, 1.424, 7.075], [8.103, 2.956, 12.221], [2.85, 3.999, 12.922], [10.213, 9.863, 7.634], [8.134, 6.866, 11.478], [0.22, 3.468, 12.746], [1.187, 9.284, 5.556], [5.688, 6.135, 9.481], [3.94, 4.013, 11.737], [9.506, 5.06, 7.888], [9.19, 6.288, 10.336], [1.328, 4.572, 13.204], [5.422, 9.258, 8.474], [1.712, 4.614, 7.614], [3.032, 2.526, 6.881], [6.487, 8.022, 6.425], [5.645, 2.652, 6.363], [4.167, 6.541, 9.875], [9.346, 2.083, 6.337], [3.34, 6.514, 8.454], [2.411, 8.58, 6.428], [6.914, 4.845, 7.622], [7.072, 7.936, 10.884], [8.411, 7.38, 8.161], [0.459, 9.672, 10.024], [5.638, 8.551, 13.05], [9.533, 2.299, 12.816], [0.404, 7.352, 8.557], [8.251, 6.157, 5.838], [1.647, 2.975, 7.636], [6.047, 0.08, 6.272], [2.246, 5.451, 15.998], [5.942, 1.275, 8.608], [7.022, 4.015, 11.702], [10.173, 9.781, 6.013], [5.129, 0.065, 9.383], [8.738, 3.546, 5.854], [3.604, 0.512, 9.385], [0.667, 8.96, 8.578], [5.484, 3.888, 12.307], [0.841, 9.459, 12.557], [3.758, 2.715, 10.808], [7.549, 6.473, 18.968], [2.081, 4.218, 23.041], [9.078, 4.211, 23.047], [0.329, 0.076, 22.749], [0.334, 6.801, 24.142], [7.327, 7.752, 20.553], [5.607, 9.187, 20.974], [7.332, 5.326, 22.762], [9.069, 10.364, 19.061], [7.332, 0.077, 22.756], [5.583, 5.657, 24.573], [0.313, 2.798, 22.558], [3.83, 1.548, 24.142], [5.54, 6.624, 20.54], [2.079, 0.408, 24.559], [3.937, 3.965, 19.032], [5.578, 2.846, 24.526], [2.02, 6.57, 20.54], [2.089, 8.101, 24.505], [3.848, 8.05, 22.554], [0.325, 1.549, 24.141], [2.402, 4.241, 17.042], [3.839, 6.803, 24.142], [8.934, 9.371, 17.232], [9.084, 8.098, 24.519], [8.803, 6.82, 16.546], [2.085, 5.661, 24.565], [2.072, 2.848, 24.508], [5.584, 9.463, 23.038], [0.304, 7.67, 20.488], [9.08, 0.403, 24.567], [3.833, 0.077, 22.747], [5.589, 8.099, 24.517], [7.308, 2.526, 20.402], [5.556, 10.44, 19.338], [5.584, 4.212, 23.05], [0.042, 6.416, 18.838], [3.81, 2.522, 20.42], [2.058, 3.899, 20.789], [5.591, 5.205, 19.053], [5.575, 0.403, 24.565], [2.274, 9.254, 17.189], [9.042, 3.893, 20.945], [7.328, 1.549, 24.149], [7.274, 0.998, 18.856], [9.08, 9.462, 23.04], [4.032, 8.972, 18.965], [9.087, 5.656, 24.571], [3.838, 2.798, 22.561], [5.503, 8.692, 16.538], [3.836, 5.325, 22.757], [2.12, 10.278, 19.041], [2.08, 1.361, 20.559], [5.661, 3.921, 20.911], [7.336, 3.933, 18.899], [9.071, 2.846, 24.525], [7.326, 2.796, 22.564], [2.082, 9.467, 23.034], [9.008, 9.175, 20.795], [0.33, 5.324, 22.756], [3.761, 7.675, 20.469], [3.857, 1.012, 18.841], [0.361, 2.438, 20.374], [9.091, 1.42, 20.54], [0.329, 8.953, 18.937], [3.517, 6.329, 15.498], [2.055, 5.054, 18.932], [3.688, 6.468, 18.69], [0.328, 8.048, 22.556], [7.336, 6.803, 24.148], [9.061, 5.128, 19.382], [7.338, 8.047, 22.559], [7.164, 7.701, 17.279], [0.734, 2.064, 16.132], [7.073, 8.964, 18.938], [0.353, 0.954, 18.744], [5.565, 1.4, 20.726], [8.272, 10.47, 9.74], [2.119, 9.145, 20.818], [1.104, 6.009, 12.518], [3.74, 7.826, 17.031], [0.391, 8.087, 15.102], [1.276, 4.852, 14.809], [10.442, 7.89, 17.043], [9.079, 6.578, 20.9], [0.224, 3.856, 18.905], [5.957, 5.566, 14.642], [7.217, 10.312, 14.53], [0.326, 7.706, 13.261], [5.803, 6.157, 17.265]]}, "structure_after_r2SCAN": {"cell_angstrom": [10.5, 10.5, 30.0], "elements": "O O O O O O Si Si Si O O O Si O Si Si Si Si O O O O O Si O O O Si O O Si O O O Si O O O Si O O Si O O O O O Si Si O Si O O O O O Si O O Si O Si O Si Si Si O O Si O O O O Hf Hf O Hf Hf O O Hf O O O Hf O O O O O O O Hf O Hf O O O O O Hf Hf O O O Hf Hf Hf O Hf O Hf O O O Hf O Hf O O O O O Hf O O O O O Hf O O Hf O Hf O O O Hf O O Hf Hf O Zr Rb O O O Rb O O Zr O O Zr O O Rb Rb Zr O", "tags": "110011000000110100011000011101011011011011000001000010111000010101010111122221121222212121222121212221222112111121121212212111122212111111112212111111111111111111", "positions_angstrom": [[8.961, 7.55, 12.648], [3.615, 5.351, 10.886], [2.245, 6.961, 6.213], [9.739, 0.756, 5.427], [9.158, 1.512, 14.231], [5.694, 10.147, 10.831], [4.377, 3.445, 6.995], [8.325, 4.834, 6.775], [2.793, 5.748, 7.142], [3.972, 4.904, 6.362], [1.731, 2.239, 9.065], [9.006, 8.667, 5.754], [2.725, 1.618, 10.178], [1.924, 0.882, 11.341], [6.05, 4.673, 9.003], [5.639, 8.594, 11.5], [5.438, 9.182, 6.831], [8.047, 7.608, 6.552], [8.058, 1.578, 7.198], [9.869, 0.93, 11.724], [4.323, 7.908, 10.685], [2.16, 9.079, 7.964], [0.265, 2.458, 7.003], [9.608, 6.411, 8.786], [4.755, 3.789, 8.555], [6.886, 3.866, 10.11], [0.942, 6.018, 16.813], [0.638, -0.074, 11.499], [3.973, 8.956, 6.156], [7.427, 5.493, 12.123], [6.451, 1.424, 7.075], [8.039, 2.864, 12.196], [2.75, 3.966, 12.927], [10.213, 9.863, 7.634], [8.124, 6.827, 11.498], [0.12, 3.299, 12.698], [1.187, 9.284, 5.556], [5.669, 6.127, 9.483], [3.856, 3.992, 11.766], [9.506, 5.06, 7.888], [9.176, 6.279, 10.331], [1.195, 4.263, 13.439], [5.422, 9.258, 8.474], [1.712, 4.614, 7.614], [3.032, 2.526, 6.881], [6.487, 8.022, 6.425], [5.645, 2.652, 6.363], [4.152, 6.521, 9.889], [9.346, 2.083, 6.337], [3.34, 6.514, 8.454], [2.411, 8.58, 6.428], [6.914, 4.845, 7.622], [7.05, 7.899, 10.915], [8.411, 7.38, 8.161], [0.443, 9.608, 10.044], [5.554, 8.531, 13.046], [9.43, 2.149, 12.845], [0.404, 7.352, 8.557], [8.251, 6.157, 5.838], [1.647, 2.975, 7.636], [6.047, 0.08, 6.272], [1.723, 4.676, 16.359], [5.942, 1.275, 8.608], [6.973, 3.975, 11.74], [10.173, 9.781, 6.013], [5.124, 0.066, 9.388], [8.738, 3.546, 5.854], [3.599, 0.508, 9.396], [0.667, 8.96, 8.578], [5.414, 3.91, 12.299], [0.887, 9.306, 12.601], [3.698, 2.696, 10.83], [7.286, 5.342, 19.374], [1.692, 3.016, 23.533], [8.689, 3.01, 23.539], [-0.06, -1.126, 23.242], [-0.055, 5.599, 24.634], [6.988, 6.619, 20.982], [5.236, 7.98, 21.422], [6.943, 4.125, 23.254], [8.706, 9.323, 19.593], [6.943, -1.124, 23.248], [5.194, 4.456, 25.066], [-0.076, 1.596, 23.05], [3.441, 0.346, 24.634], [5.143, 5.471, 20.799], [1.69, -0.794, 25.051], [3.523, 2.868, 19.453], [5.188, 1.644, 25.019], [1.702, 5.413, 21.166], [1.7, 6.899, 24.998], [3.459, 6.848, 23.046], [-0.064, 0.348, 24.633], [1.602, 3.592, 17.524], [3.45, 5.601, 24.634], [8.816, 9.111, 17.594], [8.695, 6.897, 25.011], [8.387, 6.421, 16.82], [1.696, 4.46, 25.057], [1.683, 1.646, 25.0], [5.195, 8.261, 23.53], [-0.055, 6.533, 20.94], [8.691, -0.799, 25.059], [3.444, -1.124, 23.24], [5.2, 6.898, 25.009], [6.93, 1.36, 20.938], [5.177, 9.313, 19.857], [5.194, 3.01, 23.542], [-0.123, 5.16, 19.404], [3.455, 1.408, 20.915], [1.689, 2.733, 21.311], [5.287, 3.936, 19.466], [5.186, -0.799, 25.057], [1.709, 8.434, 17.646], [8.668, 2.73, 21.459], [6.939, 0.347, 24.641], [6.864, -0.103, 19.41], [8.69, 8.26, 23.532], [3.597, 7.919, 19.419], [8.698, 4.454, 25.063], [3.449, 1.597, 23.053], [4.966, 7.438, 16.968], [3.447, 4.123, 23.249], [1.735, 9.244, 19.613], [1.753, 0.217, 21.146], [5.244, 2.736, 21.366], [7.005, 2.768, 19.428], [8.682, 1.644, 25.017], [6.937, 1.594, 23.056], [1.693, 8.265, 23.526], [8.596, 8.012, 21.298], [-0.059, 4.122, 23.248], [3.385, 6.548, 20.914], [3.489, -0.063, 19.355], [-0.001, 1.291, 20.931], [8.713, 0.269, 21.081], [-0.18, 7.821, 19.361], [3.159, 5.374, 16.087], [1.61, 3.959, 19.546], [3.022, 5.509, 19.05], [-0.061, 6.847, 23.048], [6.947, 5.601, 24.641], [8.759, 3.988, 19.915], [6.949, 6.846, 23.051], [6.622, 6.455, 17.717], [0.084, 1.294, 16.656], [6.746, 7.84, 19.31], [0.029, -0.119, 19.356], [5.17, 0.223, 21.268], [8.264, 10.466, 9.789], [1.69, 7.98, 21.274], [0.93, 5.825, 13.158], [3.095, 6.902, 17.524], [-0.213, 8.218, 15.276], [1.136, 3.951, 15.004], [10.052, 7.543, 17.203], [8.731, 5.429, 21.372], [-0.154, 2.649, 19.445], [5.129, 6.156, 14.361], [7.442, 9.842, 15.02], [0.216, 7.657, 13.54], [5.524, 4.774, 17.68]]}, "run_times": ["melt and quench of 2 cells with the learned potential PET-MAD, 64 runs (162 atoms): 2,123 to 4,220 s each on 4 vCPUs (AMD EPYC, Intel Xeon).", "r²SCAN relaxation, 127 runs (162 atoms): 100 to 1,238 s each on 16 vCPUs (AMD EPYC, Intel Xeon).", "HSE06 single point, 4 runs (162 atoms): 411 to 592 s each on 16 vCPUs (AMD EPYC)."]}